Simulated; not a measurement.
{"formula": "Ca2PtSn2", "space_group": "C2/m", "property": "orbital make-up of the electronic states", "method": {"name": "r²SCAN, with Löwdin's projections of the states", "program": "our DFT code", "known_error": "In our tests on 61 crystals, our DFT code and VASP agreed within 0.05 eV on a centre and 1 point on a share nine times in ten, but another choice of orbitals often changes a share by 10 to 60% of itself, and typically moves a centre by 0.1 eV, or by 0.3 for an early metal's d and 0.7 for a metal's p."}, "notes": ["Our DFT code projects the states on free atoms' orbitals, made orthogonal by Löwdin's method, and our own script averages over energy, so counts and shares are approximate.", "A shell's centre is the mean energy of the middle 80% of its filled states, over all its element's atoms, and its marks are the means around their 10% and 90% points. Its count includes its share of the bonds, so a formally empty shell has one too.", "Energies are from the Fermi level, and states are counted down to −12 eV, or −17 for Sn 5s and Sn 5p. A shell may have gaps between its marks, so its centre is a mean and needn't be a level. Weight in a distant band can pull a mark far out, and the centre too.", "Densities of states are of both spins, and are converged to about 5%, except beside narrow peaks and in dips. Those at the Fermi level are averaged over about 0.1 eV, so beside a steep edge they take in its tail.", "The rest of the states lies in shells that aren't named, such as most elements' outer s, or in no orbital, as between the atoms. Most metals' empty p shells aren't projected on, so their neighbours' counts and shares take in part of that weight.", "The empty d shell of Ca is projected on for the shares, and not for the counts.", "The d shell of Ca is wide enough to take in part of the neighbours' states, so its weight at the Fermi level can be too high.", "These states are calculated without spin–orbit coupling, which would split Pt 5d and Sn 5p."], "structure": {"cell": {"a": 11.127, "b": 4.611, "c": 11.156, "beta": 116.78}, "sites": [["Ca", "4i", 0.0021, 0, 0.3294], ["Ca", "4i", 0.1856, 0, 0.1161], ["Pt", "4i", 0.2789, 0, 0.661], ["Sn", "4i", 0.3439, 0, 0.4448], ["Sn", "4i", 0.4772, 0, 0.1184]], "relaxed_in": "r²SCAN", "starting_structure": "a calculated one from the Open Quantum Materials Database"}, "values": {"filled_shells": {"Pt 5d": {"electrons_per_atom": 9.2, "centre_eV": -3.24, "lower_mark_eV": -4.4, "upper_mark_eV": -1.9}, "Sn 5s": {"electrons_per_atom": 1.6, "centre_eV": -7.35, "lower_mark_eV": -9.1, "upper_mark_eV": -2.7}, "Sn 5p": {"electrons_per_atom": 3.4, "centre_eV": -2.3, "lower_mark_eV": -5.1, "upper_mark_eV": -0.4}}, "states_at_the_fermi_level_per_eV_per_atom": 0.35, "mean_states_per_eV_per_atom_in_ranges_from_the_fermi_level": {"−1.5 to 0 eV": 0.57, "−0.3 to 0 eV": 0.45, "0 to 0.3 eV": 0.37, "0 to 1.5 eV": 0.37}, "shares_at_the_fermi_level_percent": {"Sn 5p": 46, "Ca 3d": 29, "Pt 5d": 13, "Sn 5s": 3, "the rest": 9}, "states_at_the_fermi_level_per_eV_per_atom_of_its_element": {"Ca 3d": 0.25, "Pt 5d": 0.23, "Sn 5s": 0.023, "Sn 5p": 0.4}}, "ground_state": {"method": "r²SCAN", "program": "our DFT code", "energy_above_hull_meV_per_atom": 8, "magnetic_order": "none"}, "notes_on_the_results": {"notes": ["Within 1.5 eV of the Fermi level the density of states, per eV and atom and averaged over about 0.1 eV, is highest (0.81) at the upper end of that range. Within 1.5 eV of the Fermi level it is lowest (0.22) at +1.00 eV."]}, "run_times": {"this_property": ["Our DFT code, r²SCAN single point with density of states, 2 runs (10 atoms, 9×9×9 k-mesh, 16×16×16 k-mesh for the density of states): 1.9 min each on 16 vCPUs (AMD EPYC).", "Of these, the runs added for the analysis of the shells (methods run: r²SCAN) used 30 vCPU-minutes.", "Of these, the runs added for the analysis of the Fermi level (methods run: r²SCAN) used 30 vCPU-minutes.", "A calculation may also rest on runs that weren't added for it."]}}